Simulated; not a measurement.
{"formula": "AlN", "crystal": "AlN", "space_group": "P6_3mc", "property": "how much a point defect lowers the lattice thermal conductivity", "of": {"defect": "B on Al's site", "site": "2b (0.3333, 0.6667, 0.0017)", "charge": 0, "unpaired_electrons": 0, "guest's_distance_from_that_site_in_r²SCAN_Å": 0.04, "masses_amu": {"B": 10.8, "Al": 27.0}, "1e20_per_cm3_as_percent_of_the_atoms": 0.1}, "series": ["Defects on Al's site in AlN, at a charge of 0, as scatterers of heat", "B on Al's site in AlN, at each charge, as a scatterer of heat", "B on Al's site in different crystals, at a charge of 0, as a scatterer of heat"], "method": {"programs": "VASP 6.6.1 for the forces, phono3py 4.13 for three-phonon scattering and the Boltzmann equation, FourPhonon 1.3 for four-phonon scattering, and our own scripts for the sum over the three lowest branches, isotope scattering (by Tamura's formula), relaxations, force constants and T-matrix", "steps": ["The defect's spin and starting structure were taken from a separate search of ours in VASP, among several structures. By that search's energies in r²SCAN, set against HSE06's band edges, this is its stable charge for Fermi levels from 0.86 to 5.6 eV above the valence-band top, in a gap of 5.6 eV.", "It was relaxed in r²SCAN in supercells of 72 and 192 sites, and from r²SCAN's structure in HSE06 and in PBEsol in 72, each at that method's own lattice constants. Since one k-point can distort a defect in the small supercell, r²SCAN relaxed it there with 3 symmetric ones, and the force that one alone then leaves was taken out of the other two methods' relaxations. Its distances and stretching constants are given for the large supercell in r²SCAN, and for the small one in the other two.", "In each of those, force constants were calculated for the guest and its first neighbours, and for any far-moved or spin-bearing atoms and their neighbours, by moves of ±0.02 Å, with symmetry used for equivalent atoms. In r²SCAN's small supercell that was done for the nearest 18 atoms, out to about the second neighbours, and every method takes the outer ones' part from there. HSE06 and PBEsol take the change from the small supercell to the large one from r²SCAN. Further out, to about 9 Å, the change in the force constants comes from the defect's strain and the pure crystal's third-order constants.", "Each phonon's rate of scattering is the T-matrix's, which holds to all orders for one defect in an endless crystal (after Mingo and others, 2010). It's averaged over the defect's orientations, multiplied by the concentration, and added to the phonon's other rates. A rate that is given for a frequency is a weighted mean over the phonons within about 12% of it, each scaled to it as the fourth power (or within about 20% and as the square, for the pure crystal's). So near a sharp resonance it can be far from the rate at that very frequency. Mass and bonds interfere, so their separate parts don't add up to the whole. A resonance here is a frequency at which one scattering channel's phase shift rises through an odd multiple of π/2, where that channel scatters as strongly as it can. It may be sharp or very broad, and is counted only if the shift goes on by at least 0.1π before it falls back. The shifts are found with the crystal's spectrum smoothed over about 0.2% of its highest frequency, so a resonance that needs a sharper feature of that spectrum, such as a flat band's edge, isn't counted. In 200 tests on coarser grids of frequencies and wavevectors, 96% gave the same result within 3%. In the others the lowest resonance moved by up to 60%, or was found on only one grid.", "The pure crystal was relaxed in each method, at 0 K and with no thermal expansion. HSE06's was relaxed in r²SCAN with the hybrid's change in the forces and stress added, as found in a supercell of 72 atoms.", "Its harmonic force constants come from moving each atom by ±0.02 Å, in r²SCAN in a supercell of 192 atoms. HSE06's and PBEsol's are those, plus the method's own difference from r²SCAN in 72 atoms. Each supercell has one k-point, away from Γ, and a cutoff of 420 eV. The dipoles' long-range part has VASP's Born charges in PBEsol, and the electronic permittivity in r²SCAN from our DFT code. It's multiplied by 1.01 in HSE06 and 0.92 in PBEsol, as fitted to their distant force constants.", "Its third- and fourth-order constants were fitted to the forces in small, randomly shaken supercells, in r²SCAN and in PBEsol. HSE06 has no fit of its own. It takes r²SCAN's, with the third order multiplied by 0.99, the ratio of the two methods' cubic forces in one shaken supercell.", "The conductivity is the lattice's alone, with three-phonon, four-phonon and natural isotope scattering, and is a mean over directions unless one is named. Relaxation times were summed over a mesh of 10,625 wavevectors, except in the three lowest branches, which our own script summed over 6,000 distinct ones that crowd towards Γ. There the three- and four-phonon rates are interpolated, with the three-phonon ones near Γ calculated on meshes two and four times as fine. For longer waves than were calculated, both are taken to fall as the square of the frequency. What the full solution of the Boltzmann equation adds to the relaxation times' result was taken from a mesh of 2,025 wavevectors, and the tunnelling between branches was added."], "known_error": "This method missed our pass mark against measurements at 300 K. For 11 impurities that give few free carriers, r²SCAN's added thermal resistivity is typically off by a factor of 1.6, either way, where the mark was 1.5. The worst three are off by 2.5 to 3, and the conductivity itself typically by 22%. Of 21 pairs of their samples that differ clearly, 15 are in the right order. A twelfth impurity gave no result. The change in the force constants is cut off beyond the nearest atoms, in every method alike. Against r²SCAN's own forces for a frozen sound wave, on ten dopants, that put the bonds' part of the scattering off by about 10% in the middle of the acoustic band, and by a typical factor of 1.5 (2.7 at worst) at the lowest frequencies tested, either way. Against published calculations of 12 defects, r²SCAN's added resistivity is within 40% for nine. For three shallow dopants it's about two to four times smaller than theirs, which we haven't explained."}, "results": {"r²SCAN": {"mean_conductivity_at_300_K_W_per_m_K": {"pure": 339, "1e17 per cm³": 339, "1e18 per cm³": 338, "1e19 per cm³": 326, "1e20 per cm³": 255, "1e21 per cm³": 130}, "defects_per_cm3_that_lower_it_by": {"a tenth": 2.8e+19, "half": 4.7e+20}, "with_1e20_defects_per_cm3": {"fall_at_300_K_percent": 25, "added_thermal_resistivity_at_300_K_m_K_per_kW": 0.97, "conductivity_at_300_K_with_part_of_the_scattering_W_per_m_K": {"the change of mass alone": 290, "the change of the bonds alone": 260}, "other_conductivities_W_per_m_K": {"across c, at 300 K": {"pure": 347, "with_defects": 261}, "along c, at 300 K": {"pure": 324, "with_defects": 243}, "at 200 K": {"pure": 724, "with_defects": 460}, "at 400 K": {"pure": 219, "with_defects": 178}, "at 600 K": {"pure": 129, "with_defects": 112}, "with boundaries that limit free paths to 20 nm, at 300 K": {"pure": 36.8, "with_defects": 31.6}, "with boundaries that limit free paths to 100 nm, at 300 K": {"pure": 103, "with_defects": 77.4}, "with boundaries that limit free paths to 1000 nm, at 300 K": {"pure": 227, "with_defects": 161}}, "below_which_half_of_the_heat_is_carried_by_relaxation_times_at_300_K": {"frequency_THz": {"pure": 5.4}, "free_path_nm": {"pure": 280}}, "mean_scattering_rates_of_phonons_at_300_K_per_ns": {"2 THz": {"by_the_defects": 0.072, "by_their_mass_alone": 0.039, "by_their_bonds_alone": 0.038, "in_the_pure_crystal": 3.2}, "3 THz": {"by_the_defects": 0.41, "by_their_mass_alone": 0.19, "by_their_bonds_alone": 0.27, "in_the_pure_crystal": 7.0}, "4 THz": {"by_the_defects": 1.5, "by_their_mass_alone": 0.59, "by_their_bonds_alone": 1.1, "in_the_pure_crystal": 13}, "6 THz": {"by_the_defects": 9.0, "by_their_mass_alone": 3.0, "by_their_bonds_alone": 8.7, "in_the_pure_crystal": 32}, "8 THz": {"by_the_defects": 50, "by_their_mass_alone": 17, "by_their_bonds_alone": 49, "in_the_pure_crystal": 63}, "12 THz": {"by_the_defects": 110, "by_their_mass_alone": 63, "by_their_bonds_alone": 52, "in_the_pure_crystal": 150}}}, "lowest_resonance": "none up to 13 THz, below which over 90% of the pure crystal's heat is carried", "the_guest's_neighbours": [{"to": "1 N", "distance_Å": 1.66, "stretching_constant_eV_per_Å2": 2.0}, {"to": "3 N", "stretching_constant_eV_per_Å2": 0.6}], "Al's_neighbours_in_the_pure_crystal": [{"to": "3 N", "distance_Å": 1.89, "stretching_constant_eV_per_Å2": 9.0}, {"to": "1 N", "distance_Å": 1.9, "stretching_constant_eV_per_Å2": 8.2}], "principal_stiffnesses_against_moving_that_atom_alone_eV_per_Å2": {"B": [15.5, 15.5, 17.0], "Al in the pure crystal": [20.8, 23.0, 23.0]}}, "HSE06": {"mean_conductivity_at_300_K_W_per_m_K": {"pure": 334, "1e17 per cm³": 334, "1e18 per cm³": 333, "1e19 per cm³": 321, "1e20 per cm³": 252, "1e21 per cm³": 127}, "defects_per_cm3_that_lower_it_by": {"a tenth": 2.8e+19, "half": 4.6e+20}, "with_1e20_defects_per_cm3": {"fall_at_300_K_percent": 25, "added_thermal_resistivity_at_300_K_m_K_per_kW": 0.98, "conductivity_at_300_K_with_part_of_the_scattering_W_per_m_K": {"the change of mass alone": 287, "the change of the bonds alone": 261}, "other_conductivities_W_per_m_K": {"across c, at 300 K": {"pure": 342, "with_defects": 258}, "along c, at 300 K": {"pure": 320, "with_defects": 240}, "at 200 K": {"pure": 712, "with_defects": 451}, "at 400 K": {"pure": 216, "with_defects": 176}, "at 600 K": {"pure": 127, "with_defects": 111}, "with boundaries that limit free paths to 20 nm, at 300 K": {"pure": 36.8, "with_defects": 31.5}, "with boundaries that limit free paths to 100 nm, at 300 K": {"pure": 102, "with_defects": 76.9}, "with boundaries that limit free paths to 1000 nm, at 300 K": {"pure": 224, "with_defects": 160}}, "below_which_half_of_the_heat_is_carried_by_relaxation_times_at_300_K": {"frequency_THz": {"pure": 5.3}, "free_path_nm": {"pure": 280}}, "mean_scattering_rates_of_phonons_at_300_K_per_ns": {"2 THz": {"by_the_defects": 0.076, "by_their_mass_alone": 0.04, "by_their_bonds_alone": 0.041}, "3 THz": {"by_the_defects": 0.44, "by_their_mass_alone": 0.2, "by_their_bonds_alone": 0.28, "in_the_pure_crystal": 7.1}, "4 THz": {"by_the_defects": 1.6, "by_their_mass_alone": 0.6, "by_their_bonds_alone": 1.2, "in_the_pure_crystal": 14}, "6 THz": {"by_the_defects": 9.6, "by_their_mass_alone": 3.1, "by_their_bonds_alone": 8.5, "in_the_pure_crystal": 32}, "8 THz": {"by_the_defects": 53, "by_their_mass_alone": 18, "by_their_bonds_alone": 49, "in_the_pure_crystal": 65}, "12 THz": {"by_the_defects": 110, "by_their_mass_alone": 64, "by_their_bonds_alone": 44, "in_the_pure_crystal": 150}}}, "lowest_resonance": "none up to 13 THz, below which over 90% of the pure crystal's heat is carried", "the_guest's_neighbours": [{"to": "1 N"}, {"to": "3 N", "stretching_constant_eV_per_Å2": 0.6}], "Al's_neighbours_in_the_pure_crystal": [{"to": "3 N", "distance_Å": 1.89, "stretching_constant_eV_per_Å2": 8.8}, {"to": "1 N", "distance_Å": 1.9, "stretching_constant_eV_per_Å2": 7.9}], "principal_stiffnesses_against_moving_that_atom_alone_eV_per_Å2": {"B": [16.6, 16.6, 18.1], "Al in the pure crystal": [20.6, 22.8, 22.8]}}, "PBEsol": {"mean_conductivity_at_300_K_W_per_m_K": {"pure": 308, "1e17 per cm³": 308, "1e18 per cm³": 307, "1e19 per cm³": 295, "1e20 per cm³": 229, "1e21 per cm³": 113}, "defects_per_cm3_that_lower_it_by": {"a tenth": 2.7e+19, "half": 4.3e+20}, "with_1e20_defects_per_cm3": {"fall_at_300_K_percent": 26, "added_thermal_resistivity_at_300_K_m_K_per_kW": 1.1, "conductivity_at_300_K_with_part_of_the_scattering_W_per_m_K": {"the change of mass alone": 264, "the change of the bonds alone": 239}, "other_conductivities_W_per_m_K": {"across c, at 300 K": {"pure": 314, "with_defects": 234}, "along c, at 300 K": {"pure": 297, "with_defects": 220}, "at 200 K": {"pure": 644, "with_defects": 399}, "at 400 K": {"pure": 201, "with_defects": 162}, "at 600 K": {"pure": 118, "with_defects": 103}, "with boundaries that limit free paths to 20 nm, at 300 K": {"pure": 35.5, "with_defects": 30.4}, "with boundaries that limit free paths to 100 nm, at 300 K": {"pure": 97.6, "with_defects": 73.2}, "with boundaries that limit free paths to 1000 nm, at 300 K": {"pure": 211, "with_defects": 149}}, "below_which_half_of_the_heat_is_carried_by_relaxation_times_at_300_K": {"frequency_THz": {"pure": 5.2}, "free_path_nm": {"pure": 260}}, "mean_scattering_rates_of_phonons_at_300_K_per_ns": {"2 THz": {"by_the_defects": 0.093, "by_their_mass_alone": 0.045, "by_their_bonds_alone": 0.052, "in_the_pure_crystal": 3.7}, "3 THz": {"by_the_defects": 0.55, "by_their_mass_alone": 0.22, "by_their_bonds_alone": 0.37, "in_the_pure_crystal": 7.8}, "4 THz": {"by_the_defects": 2.0, "by_their_mass_alone": 0.69, "by_their_bonds_alone": 1.5, "in_the_pure_crystal": 15}, "6 THz": {"by_the_defects": 13, "by_their_mass_alone": 3.7, "by_their_bonds_alone": 11, "in_the_pure_crystal": 36}, "8 THz": {"by_the_defects": 61, "by_their_mass_alone": 21, "by_their_bonds_alone": 55, "in_the_pure_crystal": 70}, "12 THz": {"by_the_defects": 120, "by_their_mass_alone": 70, "by_their_bonds_alone": 38, "in_the_pure_crystal": 180}}}, "lowest_resonance": {"frequency_THz": 9.1}, "the_guest's_neighbours": [{"to": "1 N"}, {"to": "3 N", "stretching_constant_eV_per_Å2": 1.0}], "Al's_neighbours_in_the_pure_crystal": [{"to": "3 N", "distance_Å": 1.89, "stretching_constant_eV_per_Å2": 8.8}, {"to": "1 N", "distance_Å": 1.9, "stretching_constant_eV_per_Å2": 7.9}], "principal_stiffnesses_against_moving_that_atom_alone_eV_per_Å2": {"B": [15.9, 15.9, 17.4], "Al in the pure crystal": [19.6, 21.8, 21.8]}}}, "structure": {"host": {"cell_in_Å": {"r²SCAN": {"a": 3.105, "c": 4.976}, "HSE06": {"a": 3.104, "c": 4.975}, "PBEsol": {"a": 3.113, "c": 4.982}}, "sites_in_r²SCAN": [["Al", "2b", 0.3333, 0.6667, 0.0017], ["N", "2b", 0.3333, 0.6667, 0.3833]], "starting_structure": "a measured one from the Crystallography Open Database"}, "the_guest's_place_in_r²SCAN_as_fractions_of_the_cell": [0.333, 0.667, 0.009], "nearby_atoms_in_r²SCAN_in_Å_from_the_guest_with_x_along_a_and_y_in_the_plane_of_a_and_b": [["B", 0.0, 0.0, 0.0], ["N", 0.0, 0.0, 1.66], ["N", 1.38, -0.79, -0.56], ["N", 0.0, 1.59, -0.56], ["N", -1.38, -0.79, -0.55], ["Al", 1.53, -0.88, 2.39], ["Al", 0.0, 1.77, 2.39], ["Al", -1.53, -0.89, 2.39], ["Al", 1.51, -0.87, -2.48], ["Al", 0.0, 1.75, -2.48], ["Al", -1.51, -0.87, -2.48], ["Al", -1.54, 2.64, -0.03], ["Al", 1.51, -2.65, -0.03], ["Al", 3.05, 0.01, -0.03], ["Al", 1.54, 2.64, -0.03], ["Al", -3.05, 0.01, -0.03], ["Al", -1.51, -2.65, -0.03], ["N", 0.0, 0.0, -3.15]]}, "notes": {"on all the methods": ["These values are for this defect alone, spread at random, with no clusters or precipitates. The higher concentrations may be far more than the crystal can dissolve.", "Spin–orbit coupling is left out.", "In r²SCAN, the added resistivity at 1e20 per cm³ changes by 1.5% without the finest mesh of wavevectors, by relaxation times, and by 1.4% if the second neighbours' own force constants come from the strain alone.", "The pure crystal's own force constants and scattering rates were calculated once beforehand, in 203 core-hours, which the runs below leave out."]}, "run_times": ["r²SCAN relaxation in VASP, 2 runs (72 to 192 atoms): 442 to 558 s each on 32 vCPUs (AMD EPYC, Intel Xeon).", "r²SCAN relaxation in VASP (72 atoms): 47 s on 16 vCPUs (AMD EPYC).", "r²SCAN force constants in VASP (72 atoms): 1,904 s on 16 vCPUs (AMD EPYC).", "the change in the force constants, and the supercell's stability, 4 runs: 1 to 2 s each on 4 vCPUs (AMD EPYC, Intel Xeon).", "r²SCAN force constants in VASP, 2 runs (192 atoms): 1,436 to 2,041 s each on 32 vCPUs (AMD EPYC).", "the T-matrix, and the Boltzmann equation in phono3py, 3 runs: 179 to 329 s each on 16 vCPUs (Intel Xeon).", "the scattering's phase shifts, for any resonances, 3 runs: 68 to 72 s each on 16 vCPUs (AMD EPYC).", "HSE06 relaxation in VASP (72 atoms): 240 s on 16 vCPUs (Intel Xeon).", "HSE06 force constants in VASP (72 atoms): 1,146 s on 16 vCPUs (AMD EPYC).", "PBEsol relaxation in VASP (72 atoms): 76 s on 16 vCPUs (Intel Xeon).", "PBEsol force constants in VASP (72 atoms): 266 s on 16 vCPUs (Intel Xeon)."]}